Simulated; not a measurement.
{"formula": "HfAs2", "space_group": "P4/nmm", "property": "plasma frequency and Fermi velocity", "method": {"name": "r²SCAN", "program": "The DFT code and BoltzTraP2 26.3.1", "known_error": "In our tests on 28 metals, its plasma frequencies missed the measured ones by 13% in the median and were mostly too high, most of all in the magnets Fe and FeSn, at 1.7 and 2.6 times the measured."}, "notes": ["BoltzTraP2 interpolated the bands from 1092 irreducible k-points. The sums over the Fermi surface are at 300 K, without spin–orbit coupling. The plasma frequency is Drude's, unscreened. All electrons are taken to have one mean free path λ, which isn't calculated. Correlations that make electrons heavier are left out."], "caution": "The crystal's structure or ground state is in some doubt; see the notes after the results.", "values": {"plasma_frequency_eV": 5.37, "rms_fermi_velocity_1e5_m_per_s": 8.07, "resistivity_times_mean_free_path_1e-16_ohm_m2": 15.2, "lowest_plasma_frequency_eV": 2.66, "highest_plasma_frequency_eV": 6.3, "resistivity_times_mean_free_path_along_best_axis_1e-16_ohm_m2": 11.6, "resistivity_times_mean_free_path_along_worst_axis_1e-16_ohm_m2": 40.0}, "structure": {"origin_choice": 2, "cell": {"a": 3.743, "c": 8.082}, "sites": [["Hf", "2c", 0.25, 0.25, 0.2696], ["As", "2a", 0.75, 0.25, 0], ["As", "2c", 0.25, 0.25, 0.6178]], "relaxed_in": "r²SCAN", "starting_structure": "a calculated one from the Alexandria database"}, "ground_state": {"method": "r²SCAN", "program": "dft", "energy_above_hull_meV_per_atom": 21, "magnetic_order": "none"}, "notes_on_the_results": {"notes": ["The plasma frequency is 6.30 eV in the ab plane and 2.66 along c, with a root mean square of 5.37. On their own k-mesh, these sums have 0.32 states per eV and atom at the Fermi level.", "The resistivity times λ is 11.6 × 10⁻¹⁶ Ω m² in the ab plane and 40.0 along c, with a harmonic mean of 15.2.", "The remaining notes are on the crystal's structure and ground state.", "The crystal lies 21 meV per atom above another structure of this formula, one from the Materials Project in space group Pnma."]}, "run_times": {"this_property": ["r²SCAN single point with band energies, 2 runs (6 atoms, 384 k-points): 11 s (bands at 75 k-points) and 12 s (bands at 180 k-points) on 4 vCPUs (AMD EPYC).", "r²SCAN single point with band energies, 5 runs (6 atoms, 384 k-points): from 7 s (bands at 320 k-points) to 14 s (bands at 1,092 k-points) on 16 vCPUs (AMD EPYC), summing to 47 s.", "BoltzTraP2, band interpolation and Boltzmann transport, 4 runs (6 atoms, 5 bands): from 9 s (75 irreducible k-points) to 18 s (1,092 irreducible k-points) on 4 vCPUs (AMD EPYC), summing to 46 s.", "Together these used 17 vCPU-minutes."]}}